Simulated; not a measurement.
{"formula": "C12H8BrClN2O4", "space_group": "P-1", "property": "band gap", "method": {"name": "HSE06, without phonons or spin–orbit coupling, but for the values that name the coupling", "program": "dft", "known_error": ""}, "notes": ["HSE06's band edges were sought on its k-mesh, at points where the ground state's bands lie at or near their edges, and where its own levels pointed to a narrower gap. So a place that symmetry doesn't fix is usually taken from those bands, and is only rough.", "Coordinates of k are in the reciprocal axes of the conventional cell."], "values": {"band_gap_eV": 3.24, "gap_type": "indirect", "valence_top_at": "zone-boundary point k = (0, 0, 0.5)", "conduction_bottom_at": "zone-boundary point k = (0, 0.5, 0)", "least_direct_gap_eV": 3.35, "least_direct_gap_at": "near k = (0.14, 0.21, −0.28)", "band_gap_with_spin_orbit_eV": 3.23}, "structure": {"cell": {"a": 8.052, "b": 8.915, "c": 9.118, "alpha": 87.79, "beta": 76.64, "gamma": 81.17}, "sites": [["C", "2i", 0.0252, 0.1905, 0.0756], ["C", "2i", 0.0562, 0.7749, 0.042], ["C", "2i", 0.1094, 0.5895, 0.8023], ["C", "2i", 0.1703, 0.64, 0.0355], ["C", "2i", 0.1831, 0.0271, 0.4033], ["C", "2i", 0.1987, 0.5437, 0.9135], ["C", "2i", 0.2808, 0.9535, 0.5145], ["C", "2i", 0.2799, 0.0341, 0.6431], ["C", "2i", 0.3611, 0.9702, 0.7539], ["C", "2i", 0.369, 0.8044, 0.4973], ["C", "2i", 0.443, 0.8214, 0.7337], ["C", "2i", 0.4492, 0.7372, 0.6076], ["H", "2i", 0.033, 0.8507, 0.1369], ["H", "2i", 0.1142, 0.0867, 0.0792], ["H", "2i", 0.098, 0.2201, 0.3247], ["H", "2i", 0.2134, 0.1495, 0.655], ["H", "2i", 0.2356, 0.6086, 0.1257], ["H", "2i", 0.2856, 0.4374, 0.9057], ["H", "2i", 0.3634, 0.0334, 0.8522], ["H", "2i", 0.4817, 0.3772, 0.4054], ["O", "2i", 0.1195, 0.9551, 0.3255], ["O", "2i", 0.1702, 0.1768, 0.4008], ["O", "2i", 0.407, 0.3842, 0.1674], ["O", "2i", 0.4572, 0.1702, 0.0493], ["N", "2i", 0.0016, 0.7177, 0.8053], ["N", "2i", 0.4672, 0.2494, 0.1528], ["Br", "2i", 0.1361, 0.4631, 0.6334], ["Cl", "2i", 0.3939, 0.6995, 0.3365]], "relaxed_in": "r²SCAN+rVV10", "starting_structure": "a measured one from the Crystallography Open Database"}, "ground_state": {"method": "r²SCAN+rVV10", "program": "dft", "energy_above_hull_meV_per_atom": 399, "band_gap_eV": 2.43, "magnetic_order": "none"}, "notes_on_the_results": {"notes": ["The gap with spin–orbit coupling is HSE06's, less the 0.01 eV that the coupling takes from the gap in r²SCAN on this structure."]}, "run_times": {"this_property": ["HSE06 single point with band energies (56 atoms, 18 k-points, bands at 7 k-points): 51 s on 32 vCPUs (Intel Xeon).", "r²SCAN single point, 2 runs (56 atoms): 12 s (3×3×3 k-mesh) and 17 s (72 k-points) on 16 vCPUs.", "r²SCAN single point with band energies, 2 runs (56 atoms, 3×3×3 k-mesh): 13 s (bands at 44 k-points) and 17 s (bands at 80 k-points) on 16 vCPUs (AMD EPYC).", "r²SCAN+SOC single point with band energies (56 atoms, 3×3×3 k-mesh, with a search for the band edges over many further k-points): 22 s on 16 vCPUs (AMD EPYC).", "Together these used 49 vCPU-minutes.", "Of these, the runs added for a study of the band edges with spin–orbit coupling (methods run: r²SCAN, r²SCAN+SOC) used 22 vCPU-minutes.", "A calculation may also rest on runs that weren't added for it."]}}